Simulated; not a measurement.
{"formula": "CeRhGe", "space_group": "Pnma", "property": "surface energy and work function", "of": {"face": "(0 0 1)", "termination": "Ce, with Ge at 1.51 Å beneath it as cut"}, "method": {"name": "r²SCAN on a slab", "program": "dft"}, "notes": ["The cut isn't flat, but goes round some atoms.", "The cut breaks 18.0 Ce–Ce (3.30 to 3.90 Å), 18.0 Ce–Ge (3.10 to 3.12 Å), 6.0 Ce–Rh (3.12 Å) and 6.0 Rh–Ge (2.57 Å) bonds per nm², for the two new faces together.", "The slab is bare and stoichiometric. A learned potential (PET-OMat) chose its cut and starting positions, from which r²SCAN relaxed it.", "The remaining notes are on the crystal's structure and ground state.", "A real form can lie above another if it is made at high pressure or temperature. DFT can also misrank two forms, as r²SCAN puts rutile above anatase, and hcp Co above bcc.", "r²SCAN leaves the 4f electron of trivalent Ce at the Fermi level, which can make an insulator a metal. A partly filled 4f shell has several states in r²SCAN, and a calculation can end in one that is up to 0.1 eV per atom above the lowest.", "r²SCAN can give a metal moments that are too large, or that the real one lacks, and can choose the wrong order."], "caution": "Some of these results are doubtful; see the notes after them.", "structure": {"cell": {"a": 7.481, "b": 4.453, "c": 7.023}, "sites": [["Ce", "4c", 0.0147, 0.25, 0.1724], ["Rh", "4c", 0.3657, 0.25, 0.9318], ["Ge", "4c", 0.1982, 0.25, 0.6122]], "relaxed_in": "r²SCAN", "starting_structure": "a measured one from the Crystallography Open Database", "slab": {"atoms": 24, "thickness_A": 14.0, "surface_cell": {"a": 4.45, "b": 7.48, "gamma": 90.0}}}, "values": {"surface_energy_J_per_m2": null, "work_function_eV": null}, "ground_state": {"method": "r²SCAN", "program": "dft", "energy_above_hull_meV_per_atom": 25, "magnetic_order": "antiferromagnetic", "kind_of_order_is_decided_in_this_method": false}, "notes_on_the_results": {"notes": ["Those differ slightly, which adds to the error of any difference between the runs, and can by itself fail a check.", "The slab, or the cell that it's set against, may not have kept the crystal's state of spins and orbitals. So its figures are unreliable, and none is given as a value.", "The remaining notes are on the crystal's structure and ground state.", "Started from a learned potential's guess instead, DFT relaxes the crystal into another form, with space group Pnma and 19.77 Å³ per atom, which is 3 meV per atom lower.", "The crystal lies 25 meV per atom above another structure of this formula, one from Alexandria in space group Pmmn."], "on_the_method": {"known_error": "None applies, since it gives no value."}}, "run_times": {"this_property": ["The learned potential PET-OMat, first guess at the structure, which DFT may not use (12 atoms): 10 s on 4 vCPUs (AMD EPYC).", "The learned potential PET-OMat, screening and relaxations of candidate slabs, 3 runs (at most 96 atoms): from 39 s (1 face) to 6.8 min (15 faces) on 16 vCPUs, summing to 8.5 min.", "r²SCAN relaxation in a fixed cell, with its SCF unconverged, 3 runs (spin-polarised, cell with vacuum): from 29 min (24 atoms, 45 k-points) to 35 min (36 atoms, 36 k-points) on 16 vCPUs (Intel Xeon), summing to 94 min.", "r²SCAN relaxation in a fixed cell, 3 runs (spin-polarised, cell with vacuum): from 1.8 h (24 atoms, 45 k-points, 6 steps) to 5.0 h (36 atoms, 36 k-points, 5 steps) on 32 vCPUs (Intel Xeon), summing to 9.4 h.", "r²SCAN single point (36 atoms, 78 k-points, spin-polarised, cell with vacuum): 12 min on one H100 GPU.", "r²SCAN single point, 2 runs (24 atoms, 104 k-points, spin-polarised, cell with vacuum): 76 min to 1.8 h each on 32 vCPUs (Intel Xeon).", "r²SCAN single point, 3 runs (12 atoms, spin-polarised): from 94 s (936 k-points) to 2.6 min (1,014 k-points) on 16 vCPUs (Intel Xeon), summing to 5.9 min.", "r²SCAN single point, with its SCF unconverged, 2 runs (24 atoms, 104 k-points, spin-polarised, cell with vacuum): 22 to 33 min each on 16 vCPUs (AMD EPYC).", "Together these used 443 vCPU-hours and 12 min of an H100.", "These runs were for 3 cuts of its faces together."]}}